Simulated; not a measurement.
{"formula": "NaCdGaF6", "space_group": "P-31c", "property": "relaxed structure and formation energy", "method": {"name": "r²SCAN", "program": "dft", "known_error": "On oxides and halides in our tests, it missed measured formation enthalpies by 0.07 eV per atom and volumes by 1% on average. Its competing phases and elements may have used any of our builds. Put on one zero, their energies agreed within 0.13 meV per atom in nine of ten, but about one magnetic run in fifty ended in another state."}, "notes": ["A learned potential took the relaxation's first steps, and DFT finished it. No distortion of lower symmetry was looked for, except any that an order of spins or orbitals brings, so the crystal may be unstable against one.", "The hull is built from a list of measured and predicted phases of these elements, in the same method. Most of those were relaxed by a learned potential and then loosely by DFT, which in a few left the potential's cell as it was.", "The formation energy is relative to bcc Na, hcp Cd, α-Ga and F₂ molecules.", "Our list of phases has no other structure of this formula, so none was compared.", "The gap of a halide in r²SCAN is typically 25 to 35% too narrow, by our tests."], "structure": {"cell": {"a": 5.397, "c": 9.189}, "sites": [["Na", "2c", "1/3", "2/3", 0.25], ["Cd", "2b", 0, 0, 0], ["Ga", "2d", "2/3", "1/3", 0.25], ["F", "12i", 0.0481, 0.3712, 0.6336]], "relaxed_in": "r²SCAN", "before_relaxation": {"source": "a calculated one from the Alexandria database", "space_group": "P-31c", "cell": {"a": 5.504, "c": 9.332}, "sites": [["Na", "2c", "1/3", "2/3", 0.25], ["Cd", "2b", 0, 0, 0], ["Ga", "2d", "2/3", "1/3", 0.25], ["F", "12i", 0.049, 0.3714, 0.6337]]}}, "values": {"formation_energy_eV_per_atom": -2.806, "energy_above_hull_meV_per_atom": 12, "cohesive_energy_eV_per_atom": 3.95, "band_gap_eV": 5.26, "gap_is_direct": true, "least_direct_gap_eV": 5.26, "density_g_per_cm3": 4.57, "volume_Å3_per_atom": 12.88, "magnetic_order": "none", "dimensions_of_bonding": 3, "is_polar": false, "nearest_neighbours_Å": {"Ga–F": 1.9, "Na–F": 2.24, "Cd–F": 2.25}, "neighbours": {"Na": "6 F at 2.24 Å [NaF₆ octahedron, angles 74 to 99°]", "Cd": "6 F at 2.25 Å [CdF₆ octahedron, angles 87 to 93°]", "Ga": "6 F at 1.90 Å [GaF₆ octahedron]", "F": "1 Ga at 1.90 Å, 1 Na at 2.24 Å and 1 Cd at 2.25 Å"}, "shortest_distances_of_other_pairs_Å": {"Na–Ga": 3.12, "Na–Cd": 3.87, "Cd–Ga": 3.87}, "lowest_mixture_of_other_formulas": [{"formula": "NaGaF4", "space_group": "Pbcn", "share_of_atoms": 0.667, "formation_energy_eV_per_atom": -2.979, "structure_is_by_analogy": true}, {"formula": "CdF2", "space_group": "Fm-3m", "share_of_atoms": 0.333, "formation_energy_eV_per_atom": -2.495, "structure_is_from": "the Materials Project"}], "energy_above_that_mixture_meV_per_atom": 12}, "notes_on_the_results": {"notes": ["Through its 6 F, Na shares edges with 3 Ga, and corners with 6 Cd. Through its 6 F, Cd shares corners with 6 Na and 6 Ga. Through its 6 F, Ga shares edges with 3 Na, and corners with 6 Cd.", "No moments survive from a start with parallel spins.", "The band gap is direct, at Γ."]}, "run_times": {"relaxation_and_ground_state": ["The learned potential PET-MAD, first guess at the structure, which DFT may not use (18 atoms): 15 s on 4 vCPUs (AMD EPYC).", "r²SCAN single point, 2 runs (18 atoms): 11 s (196 k-points) and 20 s (48 k-points, spin-polarised) on 4 vCPUs.", "r²SCAN relaxation (18 atoms, 48 k-points, 5 steps): 22 s on 4 vCPUs (Intel Xeon).", "r²SCAN single point with band energies (18 atoms, 48 k-points, bands at 51 k-points): 9 s on 16 vCPUs (Intel Xeon).", "r²SCAN single point with band energies, 2 runs (18 atoms, 48 k-points): 13 s (bands at 12 k-points) and 16 s (bands at 27 k-points) on 4 vCPUs (Intel Xeon).", "Together these used 8.9 vCPU-minutes."]}}